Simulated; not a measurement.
{"formula": "AuAsS", "space_group": "Pca2_1", "property": "Seebeck coefficient against doping and temperature", "of": {"carriers": "electrons"}, "method": {"name": "Boltzmann equation at a constant relaxation time, on r²SCAN's bands with spin–orbit coupling and without rVV10", "program": "The DFT code and BoltzTraP2 26.3.1", "known_error": "In our tests on 18 doped crystals with gaps under 1 eV in r²SCAN, it missed 76 measured coefficients by 24 μV/K in the median, and nine in ten by under 100."}, "notes": ["BoltzTraP2 interpolated the bands from 416 k-points that symmetry leaves distinct, and misses further points near the edges by about 3 meV.", "The undoped values hang on the gap, and the coefficient above all on the assumption that electrons and holes have the same relaxation time. At 300 K they hold only for a perfect crystal, since a real one's defects can outnumber so few carriers. At 300 K the coefficient can be tens of μV/K off, since the sums count no state over 18 kT from the Fermi level.", "Each mass is that of one parabolic band with as many electrons and the same conductivity or Seebeck coefficient. Those are of the electrons alone, and count the undoped crystal's own among them.", "The values without an axis are for grains of all orientations side by side.", "While one sign of carrier conducts, the coefficient depends on how the relaxation time changes with energy, and not on its length. The second set of values has scattering in proportion to the density of states, which in doped crystals missed measurements by more, nearly always falling short, and sometimes had the wrong sign.", "Doping only moves the Fermi level in the static crystal's bands, which is crude at 10²¹ per cm³. Phonon drag and polarons are left out, and whether the crystal can be so doped or so heated isn't calculated."], "caution": "Some of these results are doubtful; see the notes after them.", "values": {"net_doping_per_cm3": [1e+18, 1e+19, 1e+20, 1e+21], "seebeck_coefficient_microvolt_per_K": {"300 K": [-440, -247, -91, -40], "600 K": [-371, -347, -175, -76], "900 K": [-36, -251, -239, -109]}, "seebeck_coefficient_with_scattering_by_density_of_states_microvolt_per_K": {"300 K": [-383, -193, -41, 1], "600 K": [-406, -274, -95, -3], "900 K": [-187, -258, -144, -15]}, "seebeck_coefficient_by_axis_microvolt_per_K": {"a": {"300 K": [-435, -242, -86, -1], "600 K": [-121, -324, -151, -33], "900 K": [286, 22, -198, -91]}, "b": {"300 K": [-453, -261, -110, -51], "600 K": [-482, -380, -206, -91], "900 K": [-278, -375, -272, -121]}, "c": {"300 K": [-436, -242, -81, -36], "600 K": [-424, -334, -160, -67], "900 K": [-161, -298, -222, -97]}}, "conductivity_over_relaxation_time_1e18_per_ohm_m_s": {"300 K": [0.068, 0.67, 5.9, 37], "600 K": [0.079, 0.57, 5.1, 34], "900 K": [0.51, 0.69, 4.3, 30]}, "conductivity_over_relaxation_time_by_axis_1e18_per_ohm_m_s": {"a": {"300 K": [0.041, 0.4, 3.3, 11], "600 K": [0.055, 0.32, 2.7, 10], "900 K": [0.54, 0.48, 2.1, 9.8]}, "b": {"300 K": [0.057, 0.57, 5.7, 57], "600 K": [0.073, 0.57, 5.7, 53], "900 K": [0.43, 0.73, 5.4, 47]}, "c": {"300 K": [0.11, 1.0, 8.6, 42], "600 K": [0.11, 0.82, 7.0, 39], "900 K": [0.56, 0.86, 5.6, 34]}}, "undoped_seebeck_coefficient_microvolt_per_K": {"300 K": -116, "600 K": -31, "900 K": -1}, "undoped_seebeck_coefficient_with_scattering_by_density_of_states_microvolt_per_K": {"300 K": -590, "600 K": -300, "900 K": -169}, "undoped_seebeck_coefficient_by_axis_microvolt_per_K": {"a": {"300 K": 417, "600 K": 333, "900 K": 311}, "b": {"300 K": -458, "600 K": -288, "900 K": -254}, "c": {"300 K": -369, "600 K": -204, "900 K": -133}}, "undoped_conductivity_over_relaxation_time_1e18_per_ohm_m_s": {"300 K": 0.00012, "600 K": 0.052, "900 K": 0.5}, "undoped_conductivity_over_relaxation_time_by_axis_1e18_per_ohm_m_s": {"a": {"300 K": 0.00012, "600 K": 0.056, "900 K": 0.56}, "b": {"300 K": 7.6e-05, "600 K": 0.039, "900 K": 0.41}, "c": {"300 K": 0.00015, "600 K": 0.061, "900 K": 0.54}}, "undoped_carriers_of_each_sign_per_cm3": {"300 K": 970000000000000.0, "600 K": 5e+17, "900 K": 5.8e+18}, "fermi_level_above_the_conduction_band_bottom_eV": {"300 K": [-0.07, 0.0, 0.1, 0.33], "600 K": [-0.19, -0.08, 0.07, 0.31], "900 K": [-0.22, -0.16, 0.01, 0.28]}, "conductivity_mass_in_electron_masses": {"300 K": [0.41, 0.42, 0.48, 0.77], "600 K": [0.49, 0.5, 0.55, 0.83], "900 K": [0.61, 0.61, 0.65, 0.93]}, "seebeck_mass_in_electron_masses": {"300 K": [0.66, 0.66, 0.7, 1.3], "600 K": [0.75, 0.76, 0.83, 1.3], "900 K": [0.92, 0.92, 0.98, 1.3]}, "highest_power_factor_over_relaxation_time_1e10_W_per_m_K2_s": {"300 K": 6.8, "600 K": 21, "900 K": 37}, "doping_at_that_power_factor_per_cm3": {"300 K": 7e+20, "600 K": 7e+20, "900 K": 7e+20}, "seebeck_coefficient_at_that_power_factor_microvolt_per_K": {"300 K": -51, "600 K": -91, "900 K": -125}, "with_a_coefficient_of_at_least_100_microvolt_per_K": {"highest_power_factor_over_relaxation_time_1e10_W_per_m_K2_s": {"300 K": 5.3, "600 K": 20}, "doping_at_that_power_factor_per_cm3": {"300 K": 4e+19, "600 K": 5e+20}, "seebeck_coefficient_at_that_power_factor_microvolt_per_K": {"300 K": -139, "600 K": -101}}, "gap_of_these_bands_eV": 0.52}, "structure": {"cell": {"a": 7.948, "b": 5.825, "c": 5.666}, "sites": [["Au", "4a", 0.0016, 0.2494, 0], ["As", "4a", 0.0988, 0.1393, 0.4011], ["S", "4a", 0.0871, 0.6406, 0.1033]], "relaxed_in": "r²SCAN+rVV10", "starting_structure": "a calculated one from the Alexandria database"}, "ground_state": {"method": "r²SCAN+rVV10", "program": "dft", "energy_above_hull_meV_per_atom": 5, "magnetic_order": "none"}, "notes_on_the_results": {"notes": ["The undoped crystal's own electrons and holes change the coefficient by 10 μV/K or more up to 10¹⁸ per cm³ at 600 K and up to 10¹⁹ at 900 K, and the second set's often at heavier doping and lower temperature too. Those values hang on the gap, and on giving electrons and holes the same relaxation time. r²SCAN usually makes a gap too narrow. HSE06 gives these bands a gap of 0.84 eV.", "The bands have a gap of 0.52 eV, against a gap of 0.54 eV without spin–orbit coupling.", "Within 0.3 eV of their bottom, the conduction bands have minima at a point near k = (0, 0.45, 0.31) (2 valleys), at a point near k = (0, 0.5, 0.39) (2 valleys, 0.22 eV higher) and at the zone-boundary point k = (0, 0.5, 0.5) (one valley, in one spin–orbit branch, 0.26 eV higher). Here k is in the reciprocal axes of the conventional cell. Valleys with a barrier of under 15 meV between them count as one. Where the coupling parts the spins, a valley that is named for a point may lie beside it.", "The highest power factor is sought among the dopings of 10¹⁷ to 10²¹ per cm³ that give the coefficient the carriers' own sign, and leave the Fermi level within 0.5 eV of the gap. At 300 and 600 K its coefficient is under 100 μV/K in size, so the carriers' own conduction of heat would leave a poor thermoelectric.", "The remaining notes are on the crystal's structure and ground state.", "At its size, the gap in r²SCAN+rVV10 is typically 20 to 40% too narrow, by our tests, and can be under half the real one."]}, "run_times": {"this_property": ["r²SCAN single point, 2 runs (12 atoms): 13 s (36 k-points) and 23 s (150 k-points) on 4 vCPUs (AMD EPYC).", "r²SCAN single point with band energies (12 atoms, 96 k-points, bands at 116 k-points): 12 s on 16 vCPUs (AMD EPYC).", "r²SCAN single point with band energies, 5 runs (12 atoms, 96 k-points): from 18 s (bands at 10 k-points) to 25 s (bands at 22 k-points) on 4 vCPUs (AMD EPYC), summing to 99 s.", "r²SCAN+SOC single point with band energies, 4 runs (12 atoms, 72 k-points): from 30 s (bands at 36 k-points) to 74 s (bands at 169 k-points) on 16 vCPUs (AMD EPYC), summing to 3.9 min.", "BoltzTraP2, band interpolation and Boltzmann transport (12 atoms, 16 bands, 416 irreducible k-points): 5 s on 4 vCPUs (AMD EPYC).", "BoltzTraP2, band interpolation and search for valleys (12 atoms, 16 bands, 416 irreducible k-points): 3 s on 4 vCPUs (AMD EPYC).", "Together these used 75 vCPU-minutes."]}}